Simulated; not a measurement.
{"formula": "AgPuF6", "space_group": "P-31c", "property": "band gap", "method": {"name": "HSE06, without phonons or spin–orbit coupling", "program": "dft", "known_error": "We have no test on such magnets, and in our tests on four magnetic dioxides of actinides HSE06 missed the measured gap by 0.3 eV on average."}, "notes": ["HSE06's band edges were sought on its k-mesh, at points where the ground state's bands lie at or near their edges, and where its own levels pointed to a narrower gap. So a place that symmetry doesn't fix is usually taken from those bands, and is only rough.", "Spin–orbit coupling, which is left out, splits a partly filled f shell, and may change this gap markedly.", "Coordinates of k are in the reciprocal axes of the conventional cell.", "The remaining notes are on the crystal's structure and ground state.", "A partly filled 5f shell has several states in r²SCAN, and a calculation can end in one that is up to 0.1 eV per atom above the lowest, with another gap and another ranking of the magnetic orders.", "r²SCAN puts the filled 5f levels of plutonium too high and the empty ones too low, so the real gap may be much wider than r²SCAN's, as it was by 1.5 to 2 eV in our tests of three dioxides.", "r²SCAN can choose the wrong magnetic order, or give one to a crystal that really has none."], "caution": "The crystal's structure or ground state is in some doubt; see the notes after the results.", "structure": {"cell": {"a": 5.504, "c": 11.02}, "sites": [["Ag", "2c", "1/3", "2/3", 0.25], ["Pu", "2b", 0, 0, 0], ["F", "12i", 0.0334, 0.3203, 0.1115]], "relaxed_in": "r²SCAN", "starting_structure": "a calculated one from the Alexandria database"}, "values": {"band_gap_eV": 1.68, "gap_type": "direct", "valence_top_at": "near k = (0.65, −0.33, 0.35)", "conduction_bottom_at": "near k = (0.65, −0.33, 0.35)", "least_direct_gap_eV": 1.68, "band_gap_with_spin_orbit_eV": null}, "ground_state": {"method": "r²SCAN", "program": "dft", "energy_above_hull_meV_per_atom": 57, "band_gap_eV": 0.58, "band_gap_with_spin_orbit_eV": 0.62, "magnetic_order": "ferromagnetic", "kind_of_order_is_decided_in_this_method": false}, "notes_on_the_results": {"notes": ["Both edges belong to the majority spin.", "The conduction bands are as low at M, to within 0.01 eV.", "HSE06 with spin–orbit coupling isn't set up here for magnets. The change that the coupling makes in r²SCAN would leave a gap of 1.72 eV, but what it does to this partly filled shell there needn't hold in HSE06.", "The remaining notes are on the crystal's structure and ground state.", "Another structure of this formula, one built by analogy with a form of AgUF₆, in space group P4_2/mcm, lies 9 meV per atom below the crystal.", "The ground state's moments on plutonium are the spins alone, without the orbital moments that spin–orbit coupling brings. The real moments on plutonium, and their order, may be quite different, or they may vanish.", "The magnetic order is undecided, since the lowest states are too close to rank with confidence."]}, "run_times": {"this_property": ["HSE06 single point with band energies, 2 runs (16 atoms, 32 k-points, bands at 2 k-points, spin-polarised): 8.1 to 9.8 min each on 16 vCPUs (Intel Xeon).", "PBEsol+U single point, 3 runs (16 atoms, 12 k-points, spin-polarised): 19 to 81 s each on 4 vCPUs (Intel Xeon), summing to 2.0 min.", "PBEsol+U search for the lowest filling of the orbitals (16 atoms, 12 k-points, spin-polarised, light settings): 10 min on 4 vCPUs (Intel Xeon).", "Together these used 5.6 vCPU-hours."]}}